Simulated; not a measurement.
{"material": "Ga(010) on ZrO₂(100) (polar orthorhombic hafnia structure)", "family": "metal films on oxides and halides", "design": {"metal": "Ga(010)", "substrate": "o-ZrO2(100)"}, "interface": "Ga(010) on ZrO₂(100) (polar orthorhombic hafnia structure)", "metal_structure": "α-gallium", "model": "A clean film on a clean face, at 0 K. It is strained to a common cell with at least six of its atoms to a layer, and never to a smaller one or a multiple of that, even where the two lattices match, so it usually meets the face at many different sites. The work of adhesion is the work to part them, or twice the metal's surface energy if that is less. The contact angle follows from it by the Young–Dupré equation.", "method": "r²SCAN+rVV10 with PAW at 450 eV, in the DFT code. The learned potential PET-MAD searched for the face's reconstruction and the film's placing, and DFT relaxed the lowest that it found, with the ceramic's lower half held and the film's outer layers rigid. There is no dipole correction. Each material's crystal and surface energy, and an insulator's band edges, were calculated once beforehand, and aren't among this design's timed runs.", "check_against_measurements": {"summary": "The work of adhesion was compared with published wetting, mostly read at second hand (Harding 1970, Ogino 1973, Li 1992, Gladkikh 2015, and others). Nearly all is of liquid drops, whose works were divided by 0.78, the median ratio of the liquids' measured tensions to the calculated surface energies. On 46 pairs, changes were 0.73 J/m² off, against 0.84 for predicting none, but changes of substrate alone were no better than predicting none, and Fe, Co and Ni on silica came out about 1 J/m² too low. So the least change is supported only for a change of metal. A single contact angle, fitted to all pairs, does better, at 0.60. Pairs that reacted in the laboratory were left out, though some are allowed here, such as Ti on MgO. The angle was not scored, and the height and the barrier are unchecked. Three pairs that were found later, on Y₂O₃ and BaTiO₃, were missed by 0.4 to 0.6 J/m², and leave those figures nearly as they are. Only 16 of the listed crystals were compared, so the rest are unchecked, as are films of Sb, Bi and compounds.", "properties": {"work of adhesion": {"bar": "missed, with an error in a change of 0.73 J/m² where at most 0.45 was allowed, and 73% of signs right where 80% were needed", "least_change_taken_as_resolved": "0.8 J/m²"}}, "failed": {"a work of adhesion's change between two substrates": "an error in a change of 0.68 J/m², against a bar of 0.45 and 0.60 for predicting no change"}}, "caution": "Some of these results are doubtful; see the notes after them.", "work_of_adhesion_J_per_m2": 0.85, "work_to_part_J_per_m2": 0.85, "work_to_part_before_sides_relax_J_per_m2": 1.49, "work_to_part_by_PET_MAD_J_per_m2": 0.77, "given_back_as_sides_relax_J_per_m2": {"film": 0.24, "ceramic": 0.4}, "contact_angle_degrees": 111, "metal_surface_energy_J_per_m2": 1.32, "ceramic_surface_energy_mean_of_both_faces_J_per_m2": 1.82, "first_layer_above_highest_ceramic_atom_angstrom": 1.69, "first_layer_to_nearest_ceramic_atom": {"Ga–O": {"least_angstrom": 1.99, "mean_angstrom": 2.38, "film_atoms": 10, "film_atoms_near_the_least": 6, "near_means_within_angstrom": 0.35}, "Ga–Zr": {"least_angstrom": 2.87, "mean_angstrom": 3.24, "film_atoms": 10, "film_atoms_near_the_least": 4, "near_means_within_angstrom": 0.35}}, "in_the_top_angstrom_of_a_cell_of_the_bare_face": "2 O and 1 Zr", "area_angstrom2": 102.9, "film_principal_strains": [0.0165, 0.011], "angle_as_laid_between_film_shortest_in_plane_bond_and_face_shortest_repeat_degrees": 6.9, "k_mesh": [3, 3, 1], "electron_barrier_with_HSE06_edges_eV": 1.16, "ceramic_HSE06_gap_on_its_mesh_eV": 5.52, "barrier_range_over_the_middle_atoms_eV": 0.38, "barrier_definition": "The bulk's HSE06 conduction edge, lined up on the electrostatic potential at the slab's middle atoms, less the slab's r²SCAN+rVV10 Fermi level. The range is the span of those atoms' line-ups. That span is between single sites of a thin, relaxed slab, and isn't the mean's error. In 173 test designs the innermost atoms alone moved the mean by at most about 0.25 eV.", "bulk_HSE06_and_r2SCAN_edges_seconds_on_16_CPUs": 137, "crystals": ["ZrO₂ is indexed in Pca21, with a = 5.271 Å, b = 5.061 Å, c = 5.084 Å, as DFT relaxed it. It started from the Materials Project's entry mp-556605, which PET-MAD relaxed first.", "Ga is indexed in Cmce, with a = 4.461 Å, b = 7.564 Å, c = 4.491 Å, as DFT relaxed it."], "structure_relaxed_by_PET_MAD": {"cell_angstrom": [[10.123, 0.0, 0.0], [0.0, 10.169, 0.0], [0.0, 0.0, 31.792]], "elements": ["O", "O", "O", "O", "O", "O", "O", "O", "Zr", "Zr", "Zr", "Zr", "Zr", "Zr", "Zr", "Zr", "O", "O", "O", "O", "O", "O", "O", "O", "O", "O", "O", "O", "O", "O", "O", "O", "Zr", "Zr", "Zr", "Zr", "Zr", "Zr", "Zr", "Zr", "O", "O", "O", "O", "O", "O", "O", "O", "O", "O", "O", "O", "O", "O", "O", "O", "Zr", "Zr", "Zr", "Zr", "Zr", "Zr", "Zr", "Zr", "O", "O", "O", "O", "O", "O", "O", "O", "O", "O", "O", "O", "O", "O", "O", "O", "Zr", "Zr", "Zr", "Zr", "Zr", "Zr", "Zr", "Zr", "O", "O", "O", "O", "O", "O", "O", "O", "Ga", "Ga", "Ga", "Ga", "Ga", "Ga", "Ga", "Ga", "Ga", "Ga", "Ga", "Ga", "Ga", "Ga", "Ga", "Ga", "Ga", "Ga", "Ga", "Ga", "Ga", "Ga", "Ga", "Ga", "Ga", "Ga", "Ga", "Ga", "Ga", "Ga", "Ga", "Ga", "Ga", "Ga", "Ga", "Ga", "Ga", "Ga", "Ga", "Ga", "Ga", "Ga", "Ga", "Ga", "Ga", "Ga", "Ga", "Ga", "Ga", "Ga", "Ga", "Ga", "Ga", "Ga", "Ga", "Ga", "Ga", "Ga", "Ga", "Ga"], "positions_angstrom": [[5.091, 1.287, 5.5], [5.091, 6.371, 5.5], [0.03, 1.287, 5.5], [0.03, 6.371, 5.5], [2.5, 4.002, 5.714], [2.5, 9.087, 5.714], [7.562, 4.002, 5.714], [7.562, 9.087, 5.714], [1.214, 2.564, 6.45], [1.214, 7.648, 6.45], [6.276, 2.564, 6.45], [6.276, 7.648, 6.45], [3.838, 5.182, 6.616], [3.838, 0.098, 6.616], [8.9, 5.182, 6.616], [8.9, 0.098, 6.616], [2.753, 1.661, 7.29], [2.753, 6.746, 7.29], [7.814, 1.661, 7.29], [7.814, 6.746, 7.29], [0.113, 3.856, 7.591], [0.113, 8.94, 7.591], [5.174, 3.856, 7.591], [5.174, 8.94, 7.591], [0.116, 1.322, 8.09], [0.116, 6.406, 8.09], [5.177, 1.322, 8.09], [5.177, 6.406, 8.09], [2.794, 4.3, 8.458], [2.794, 9.384, 8.458], [7.855, 4.3, 8.458], [7.855, 9.384, 8.458], [3.843, 2.582, 9.055], [3.843, 7.666, 9.055], [8.905, 2.582, 9.055], [8.905, 7.666, 9.055], [1.164, 5.119, 9.337], [1.164, 0.035, 9.337], [6.225, 5.119, 9.337], [6.225, 0.035, 9.337], [2.177, 1.831, 9.902], [2.177, 6.916, 9.902], [7.238, 1.831, 9.902], [7.238, 6.916, 9.902], [4.868, 3.814, 10.425], [4.868, 8.898, 10.425], [9.93, 3.814, 10.425], [9.93, 8.898, 10.425], [4.868, 1.271, 10.615], [4.868, 6.356, 10.615], [9.93, 1.271, 10.615], [9.93, 6.356, 10.615], [2.18, 4.341, 11.15], [2.177, 9.459, 11.145], [7.28, 4.31, 11.136], [7.271, 9.394, 11.11], [1.202, 2.536, 11.673], [1.161, 7.641, 11.643], [6.235, 2.564, 11.65], [6.22, 7.663, 11.664], [3.844, 5.106, 11.952], [3.836, 0.069, 11.958], [8.975, 5.062, 11.966], [8.934, -0.022, 11.951], [2.875, 1.829, 12.656], [2.796, 6.869, 12.522], [7.835, 1.676, 12.598], [7.729, 6.639, 12.733], [0.176, 3.804, 13.017], [0.111, 8.865, 12.979], [5.204, 3.869, 12.973], [5.156, 8.987, 12.962], [0.178, 1.267, 13.353], [0.126, 6.318, 13.431], [5.248, 1.339, 13.466], [5.13, 6.447, 13.32], [2.826, 4.274, 13.844], [2.76, 9.395, 13.747], [7.91, 4.173, 13.733], [7.758, 9.188, 13.697], [3.947, 2.7, 14.428], [3.714, 7.698, 14.276], [8.913, 2.507, 14.258], [8.98, 7.693, 14.403], [1.165, 5.043, 14.719], [1.213, 0.018, 14.66], [6.432, 5.306, 14.335], [6.228, -0.056, 14.575], [2.382, 1.677, 15.401], [2.463, 6.556, 15.212], [7.863, 1.177, 15.377], [7.389, 6.727, 15.463], [5.405, 4.06, 15.538], [5.09, 8.644, 15.534], [-0.087, 3.55, 15.631], [-0.257, 9.128, 15.467], [9.779, 3.028, 17.542], [2.866, 4.757, 17.383], [1.835, 8.922, 17.205], [7.373, 6.986, 17.465], [5.425, 11.275, 17.124], [2.165, 2.26, 17.286], [5.617, 4.363, 17.453], [4.794, 8.576, 17.466], [10.184, 6.607, 17.102], [8.31, 11.041, 17.32], [8.062, 4.886, 18.646], [2.167, 6.9, 18.718], [0.643, 10.844, 18.72], [6.927, 9.342, 18.659], [4.217, 2.672, 18.806], [0.54, 4.874, 19.045], [4.724, 6.358, 18.67], [3.402, 10.396, 18.701], [9.454, 8.598, 18.605], [6.978, 2.538, 18.759], [1.434, 3.851, 21.085], [5.483, 5.885, 21.085], [3.458, 9.952, 21.085], [9.532, 7.919, 21.085], [7.507, 1.818, 21.085], [10.2, 1.492, 21.085], [4.126, 3.526, 21.085], [2.102, 7.594, 21.085], [8.176, 5.56, 21.085], [6.151, 9.627, 21.085], [0.422, 5.885, 22.51], [4.471, 7.919, 22.51], [2.446, 1.818, 22.51], [8.52, 9.952, 22.51], [6.495, 3.851, 22.51], [9.188, 3.526, 22.51], [3.114, 5.56, 22.51], [1.09, 9.627, 22.51], [7.163, 7.594, 22.51], [5.139, 1.492, 22.51], [9.532, 2.834, 24.867], [3.458, 4.868, 24.867], [1.434, 8.936, 24.867], [7.508, 6.902, 24.867], [5.483, 10.969, 24.867], [2.102, 2.509, 24.867], [6.151, 4.543, 24.867], [4.126, 8.61, 24.867], [10.2, 6.577, 24.867], [8.175, 10.644, 24.867], [8.52, 4.868, 26.292], [2.446, 6.902, 26.292], [0.422, 10.969, 26.292], [6.495, 8.936, 26.292], [4.471, 2.834, 26.292], [1.09, 4.543, 26.292], [5.139, 6.577, 26.292], [3.114, 10.644, 26.292], [9.188, 8.61, 26.292], [7.163, 2.509, 26.292]]}, "structure_relaxed_by_DFT": {"cell_angstrom": [[10.123, 0.0, 0.0], [0.0, 10.169, 0.0], [0.0, 0.0, 31.792]], "elements": ["O", "O", "O", "O", "O", "O", "O", "O", "Zr", "Zr", "Zr", "Zr", "Zr", "Zr", "Zr", "Zr", "O", "O", "O", "O", "O", "O", "O", "O", "O", "O", "O", "O", "O", "O", "O", "O", "Zr", "Zr", "Zr", "Zr", "Zr", "Zr", "Zr", "Zr", "O", "O", "O", "O", "O", "O", "O", "O", "O", "O", "O", "O", "O", "O", "O", "O", "Zr", "Zr", "Zr", "Zr", "Zr", "Zr", "Zr", "Zr", "O", "O", "O", "O", "O", "O", "O", "O", "O", "O", "O", "O", "O", "O", "O", "O", "Zr", "Zr", "Zr", "Zr", "Zr", "Zr", "Zr", "Zr", "O", "O", "O", "O", "O", "O", "O", "O", "Ga", "Ga", "Ga", "Ga", "Ga", "Ga", "Ga", "Ga", "Ga", "Ga", "Ga", "Ga", "Ga", "Ga", "Ga", "Ga", "Ga", "Ga", "Ga", "Ga", "Ga", "Ga", "Ga", "Ga", "Ga", "Ga", "Ga", "Ga", "Ga", "Ga", "Ga", "Ga", "Ga", "Ga", "Ga", "Ga", "Ga", "Ga", "Ga", "Ga", "Ga", "Ga", "Ga", "Ga", "Ga", "Ga", "Ga", "Ga", "Ga", "Ga", "Ga", "Ga", "Ga", "Ga", "Ga", "Ga", "Ga", "Ga", "Ga", "Ga"], "positions_angstrom": [[5.091, 1.287, 5.5], [5.091, 6.371, 5.5], [0.03, 1.287, 5.5], [0.03, 6.371, 5.5], [2.5, 4.002, 5.714], [2.5, 9.087, 5.714], [7.562, 4.002, 5.714], [7.562, 9.087, 5.714], [1.214, 2.564, 6.45], [1.214, 7.648, 6.45], [6.276, 2.564, 6.45], [6.276, 7.648, 6.45], [3.838, 5.182, 6.616], [3.838, 0.098, 6.616], [8.9, 5.182, 6.616], [8.9, 0.098, 6.616], [2.753, 1.661, 7.29], [2.753, 6.746, 7.29], [7.814, 1.661, 7.29], [7.814, 6.746, 7.29], [0.113, 3.856, 7.591], [0.113, 8.94, 7.591], [5.174, 3.856, 7.591], [5.174, 8.94, 7.591], [0.116, 1.322, 8.09], [0.116, 6.406, 8.09], [5.177, 1.322, 8.09], [5.177, 6.406, 8.09], [2.794, 4.3, 8.458], [2.794, 9.384, 8.458], [7.855, 4.3, 8.458], [7.855, 9.384, 8.458], [3.843, 2.582, 9.055], [3.843, 7.666, 9.055], [8.905, 2.582, 9.055], [8.905, 7.666, 9.055], [1.164, 5.119, 9.337], [1.164, 0.035, 9.337], [6.225, 5.119, 9.337], [6.225, 0.035, 9.337], [2.177, 1.831, 9.902], [2.177, 6.916, 9.902], [7.238, 1.831, 9.902], [7.238, 6.916, 9.902], [4.868, 3.814, 10.425], [4.868, 8.898, 10.425], [9.93, 3.814, 10.425], [9.93, 8.898, 10.425], [4.868, 1.271, 10.615], [4.868, 6.356, 10.615], [9.93, 1.271, 10.615], [9.93, 6.356, 10.615], [2.177, 4.357, 11.121], [2.173, 9.467, 11.111], [7.274, 4.318, 11.106], [7.269, 9.404, 11.077], [1.189, 2.545, 11.703], [1.153, 7.641, 11.678], [6.218, 2.576, 11.684], [6.208, 7.681, 11.704], [3.828, 5.12, 11.989], [3.813, 0.087, 11.98], [8.953, 5.081, 11.986], [8.918, -0.01, 11.984], [2.859, 1.844, 12.623], [2.816, 6.906, 12.496], [7.834, 1.708, 12.573], [7.718, 6.649, 12.703], [0.168, 3.825, 12.998], [0.12, 8.889, 12.962], [5.216, 3.89, 12.958], [5.152, 9.01, 12.945], [0.161, 1.282, 13.345], [0.133, 6.348, 13.39], [5.226, 1.358, 13.464], [5.125, 6.464, 13.334], [2.837, 4.298, 13.806], [2.747, 9.413, 13.71], [7.908, 4.202, 13.735], [7.761, 9.201, 13.65], [3.984, 2.754, 14.476], [3.707, 7.737, 14.312], [8.912, 2.535, 14.279], [9.019, 7.736, 14.413], [1.165, 5.038, 14.709], [1.248, 0.06, 14.684], [6.44, 5.347, 14.374], [6.228, -0.044, 14.574], [2.39, 1.703, 15.368], [2.429, 6.587, 15.158], [7.809, 1.212, 15.32], [7.416, 6.783, 15.423], [5.388, 4.065, 15.514], [5.125, 8.648, 15.518], [-0.075, 3.549, 15.616], [-0.267, 9.195, 15.459], [9.79, 2.948, 17.544], [2.856, 4.797, 17.286], [1.968, 8.916, 17.132], [7.378, 6.949, 17.456], [5.392, 11.308, 17.106], [2.175, 2.294, 17.265], [5.659, 4.453, 17.458], [4.731, 8.669, 17.467], [10.139, 6.558, 17.047], [8.282, 10.993, 17.265], [8.196, 4.874, 18.617], [2.141, 6.938, 18.687], [0.633, 10.766, 18.687], [6.91, 9.29, 18.65], [4.236, 2.749, 18.78], [0.664, 4.83, 18.981], [4.715, 6.433, 18.675], [3.348, 10.502, 18.726], [9.431, 8.54, 18.586], [7.019, 2.574, 18.745], [1.43, 3.834, 21.092], [5.479, 5.868, 21.092], [3.455, 9.935, 21.092], [9.528, 7.902, 21.092], [7.504, 1.8, 21.092], [10.196, 1.475, 21.092], [4.123, 3.509, 21.092], [2.098, 7.576, 21.092], [8.172, 5.542, 21.092], [6.147, 9.61, 21.092], [0.418, 5.868, 22.517], [4.467, 7.902, 22.517], [2.442, 1.8, 22.517], [8.516, 9.935, 22.517], [6.492, 3.834, 22.517], [9.184, 3.509, 22.517], [3.11, 5.542, 22.517], [1.086, 9.61, 22.517], [7.16, 7.576, 22.517], [5.135, 1.475, 22.517], [9.528, 2.817, 24.874], [3.455, 4.851, 24.874], [1.43, 8.918, 24.874], [7.504, 6.885, 24.874], [5.479, 10.952, 24.874], [2.098, 2.492, 24.874], [6.147, 4.526, 24.874], [4.123, 8.593, 24.874], [10.196, 6.559, 24.874], [8.172, 10.627, 24.874], [8.516, 4.851, 26.299], [2.442, 6.885, 26.299], [0.418, 10.952, 26.299], [6.492, 8.918, 26.299], [4.467, 2.817, 26.299], [1.086, 4.526, 26.299], [5.135, 6.559, 26.299], [3.11, 10.627, 26.299], [9.184, 8.593, 26.299], [7.16, 2.492, 26.299]]}, "notes_on_the_results": {"warnings": ["Ga(010) is a costly face of α-Ga (1.32 J/m², against 0.75 for (100) by the same method), so it overstates how strongly gallium can hold."]}, "run_times": ["search of a film's placings with PET-MAD (156 atoms): 144 s on 16 vCPUs (AMD EPYC).", "r²SCAN+rVV10 relaxation of a slab, 5 runs (60 to 156 atoms): 73 to 1,329 s each on 16 vCPUs (AMD EPYC, Intel Xeon).", "r²SCAN+rVV10 levels of a slab (156 atoms): 137 s on 16 vCPUs (AMD EPYC)."]}